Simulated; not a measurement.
{"formula": "Y4Pd12In", "space_group": "Im-3m", "property": "plasma frequency and Fermi velocity", "method": {"name": "r²SCAN", "program": "The DFT code and BoltzTraP2 26.3.1", "known_error": "In our tests on 28 metals, its plasma frequencies missed the measured ones by 13% in the median and were mostly too high, most of all in the magnets Fe and FeSn, at 1.7 and 2.6 times the measured."}, "notes": ["BoltzTraP2 interpolated the bands from 84 irreducible k-points. The sums over the Fermi surface are at 300 K, without spin–orbit coupling. The plasma frequency is Drude's, unscreened. All electrons are taken to have one mean free path λ, which isn't calculated. Correlations that make electrons heavier are left out."], "structure": {"cell": {"a": 8.494}, "sites": [["Y", "8c", 0.25, 0.25, 0.25], ["Pd", "12d", 0.25, 0, 0.5], ["Pd", "12e", 0.3008, 0, 0], ["In", "2a", 0, 0, 0]], "relaxed_in": "r²SCAN", "starting_structure": "a calculated one from the Alexandria database"}, "values": {"plasma_frequency_eV": 3.14, "rms_fermi_velocity_1e5_m_per_s": 6.67, "resistivity_times_mean_free_path_1e-16_ohm_m2": 35.1}, "ground_state": {"method": "r²SCAN", "program": "dft", "energy_above_hull_meV_per_atom": 23, "magnetic_order": "none"}, "notes_on_the_results": {"notes": ["On their own k-mesh, these sums have 0.15 states per eV and atom at the Fermi level."]}, "run_times": {"this_property": ["r²SCAN single point with band energies (17 atoms, 6×6×6 k-mesh, bands at 20 k-points): 20 s on 4 vCPUs (Intel Xeon).", "r²SCAN single point with band energies, 4 runs (17 atoms, 6×6×6 k-mesh): from 8 s (bands at 35 k-points) to 45 s (bands at 320 k-points) on 16 vCPUs (Intel Xeon), summing to 1.8 min.", "BoltzTraP2, band interpolation and Boltzmann transport, 3 runs (17 atoms, 6 bands): from 3 s (20 irreducible k-points) to 4 s (84 irreducible k-points) on 4 vCPUs (AMD EPYC), summing to 10 s.", "Together these used 31 vCPU-minutes."]}}